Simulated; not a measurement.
{"formula": "Zr3NiIr2Zn2Al", "space_group": "Amm2", "property": "Bader charges", "method": {"name": "r²SCAN, with Bader's analysis of the density", "program": "our DFT code", "known_error": "In our tests on over 100 crystals, our DFT code's and VASP's mean charges of an element differed by 0.01 e in the median, and by about 0.3 e at most, in perchlorates, where our DFT code's match a calculation with all the electrons."}, "notes": ["A Bader charge is not an oxidation state: in a salt it's usually smaller, and in an alloy it also counts how the atoms share the space.", "Our own script averages the atoms' charges, and gives any maximum of the density on a bond between two like atoms of a non-metal or metalloid to those atoms.", "Electrons between the atoms, as in an electride, count as an atom's unless the density has a maximum there.", "The values leave out spin–orbit coupling."], "values": {"mean_charges_e": {"Zr": 1.66, "Ni": -1.6, "Ir": -2.27, "Zn": -0.15, "Al": 1.46}, "mean_basin_volumes_Å3": {"Zr": 13.5, "Ni": 18.9, "Ir": 25.5, "Zn": 15.0, "Al": 8.9}}, "structure": {"cell": {"a": 3.408, "b": 12.393, "c": 7.07}, "sites": [["Zr", "2a", 0, 0, 0], ["Zr", "4d", 0, 0.204, 0.4042], ["Ni", "2a", 0, 0, 0.5985], ["Ir", "4e", 0.5, 0.1635, 0.1078], ["Zn", "4e", 0.5, 0.126, 0.7265], ["Al", "2b", 0.5, 0, 0.3583]], "relaxed_in": "r²SCAN", "starting_structure": "a calculated one from the Open Quantum Materials Database"}, "ground_state": {"method": "r²SCAN", "program": "our DFT code", "energy_above_hull_meV_per_atom": 30, "magnetic_order": "none"}, "run_times": {"this_property": ["Our DFT code, r²SCAN single point with Bader charges (9 atoms, 600 k-points): 59 s on 4 vCPUs (AMD EPYC)."]}}